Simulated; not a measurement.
{"material": "amorphous SiO₂/largely crystalline HfO₂ with an oxide layer of 75% Ce and 25% Sr", "family": "dipole layers between amorphous silica and largely crystalline hafnia", "design": {"dopant": "Sr", "codopant": "Ce", "share": 75}, "added_cations_1e14_per_cm2": {"Ce": 5.44, "Sr": 1.81}, "method": "Learned potentials made this structure. NEP89 quenched the two films, and PET-MAD relaxed them, and then, with every mass set to 25 u, melted the middle of the stack at 5000 K, held it at 3200 K for 4.5 ps, cooled it to 1400 K in 9 ps and then to 100 K, and relaxed it. r²SCAN at 500 eV (PAW, Γ point, dipole correction) then relaxed it for up to 12 steps, towards 0.12 eV/Å. Atoms tagged 0 stayed where the potentials put them, and those tagged 2 moved as one body. The undoped stacks' and crystalline oxides' values were calculated beforehand in the DFT code, with the same PAW files. A threshold shift is the vacuum step of a blank, which is the same stack with a layer of HfO₂, less this stack's.", "check_against_measurements": "This method missed its check: for six elements, differences between mean shifts were 0.32 V off, where 0.25 was allowed and predicting no change gives 0.44. That supports a large change's direction, and not its size. The other quantities are unchecked. No measured shift was compared for Ce. Measured with Sr alone, in other stacks: the most negative of five caps of unknown dose (Kirsch et al., Applied Physics Letters, 2008), whose shifts were 0.25 to 0.6 V in size (Sivasubramani et al., VLSI Symposium 2007).", "limits": "There is no silicon channel, gate metal or fixed charge, and the layer was put at the interface by hand. The potentials have no explicit long-range electrostatics. PET-MAD's energies favour large dipoles more than r²SCAN's do, so it probably exaggerates differences between layers. The slab's free faces can set its gap. The melt's height is fixed by an assumed volume for each oxide, which the added thickness mostly repeats.", "note": "This is one small glass. Its step scatters from glass to glass by 0.6 to 1.2 V, depending on the layer, so only the mean of many is a prediction. A state's shares are as the DFT code divides it among the atoms, and another division would give other shares.", "zero_of_the_shifts": "The blank only adds HfO₂ to HfO₂, which should shift nothing, yet its vacuum step lies 0.26 ± 0.05 V from that of the stack with no layer, for an unknown cause. So the zero of these shifts is unsure by about that much, and those from the blank were mostly more negative than the measured ones.", "threshold_shift_of_all_cells_V": {"mean": -0.599, "standard_error": 0.063, "cells": 122, "mean_from_the_stack_with_no_layer": -0.347}, "r2SCAN": {"vacuum_step_hafnia_less_silica_eV": -0.946, "slab_gap_eV": 1.591, "highest_filled_state_shares": {"Si": 0.0, "O": 0.94, "Hf": 0.05, "Ce": 0.01, "Sr": 0.0}, "lowest_empty_state_shares": {"Si": 0.0, "O": 0.04, "Hf": 0.0, "Ce": 0.96, "Sr": 0.0}, "threshold_shift_V": -0.906, "largest_force_left_eV_per_angstrom": 0.326, "dopants": {"Ce": {"effective_coordination_number": 4.66, "oxygen_bond_angstrom": 2.195, "share_of_its_oxygens_on_Si": 0.31, "share_of_its_oxygens_on_Hf": 0.69}, "Sr": {"effective_coordination_number": 5.01, "oxygen_bond_angstrom": 2.527, "share_of_its_oxygens_on_Si": 0.1, "share_of_its_oxygens_on_Hf": 0.8}}, "Si_O_Si_bridges": 43, "oxygens_on_one_Si": 10, "O_O_bonds": 0}, "structure_from_the_learned_potentials": {"cell_angstrom": [10.5, 10.5, 29.0], "elements": "Si Si Si O O O O O Si O O O O O O O O O Si O Si O O O Si O O O O O Si O Si O O Si Si O Si Si Si O O O Si O O O Si O O Si O Si Si O O O O O O O O Si O O O Si Si O Si Si Hf O O Hf Hf O Hf O O O O O O Hf O Hf O Hf Hf O O Hf Hf O O O O Hf O O Hf O O O O Hf Hf Hf O Hf O O O O O Hf O O O O O Hf O Hf Hf O Hf O O O Hf O Hf O O O O O Hf O O O O O Ce Ce Ce O Ce O O O O Sr Ce O O O O O Ce O Sr O", "tags": "1010001100100101101101001010101101011000111101100110110100011001010110001221222122211212222212121222111211211122111121211121212211112222212111211111111111111111111111", "positions_angstrom": [[3.943, 9.775, 12.496], [5.356, 6.507, 5.639], [5.605, 1.496, 8.927], [4.18, 5.397, 5.478], [1.628, 4.806, 5.407], [1.114, 8.47, 7.574], [5.082, 2.361, 10.162], [5.618, 4.097, 12.159], [8.049, 5.33, 5.851], [6.78, 2.412, 8.304], [10.151, 0.873, 10.276], [6.089, 2.103, 5.787], [2.906, 4.525, 7.703], [6.129, 0.084, 9.472], [0.042, 10.028, 5.775], [5.014, 2.58, 15.323], [7.565, 6.011, 12.761], [6.75, 5.894, 5.046], [3.136, 5.535, 8.964], [6.334, 0.303, 13.937], [1.043, 8.726, 5.981], [5.473, 8.055, 9.548], [2.514, 9.02, 5.422], [9.442, 9.755, 8.107], [0.528, 1.81, 9.263], [4.476, 9.098, 7.326], [3.427, 0.743, 11.983], [7.927, 3.803, 6.36], [1.089, 1.971, 12.226], [8.487, 1.21, 6.556], [9.454, 4.122, 10.511], [2.068, 1.716, 9.821], [0.017, 8.71, 8.731], [2.38, 5.48, 12.744], [3.513, 2.834, 5.766], [2.51, 1.903, 11.393], [10.422, 0.844, 11.873], [0.571, 7.324, 5.321], [4.574, 1.642, 6.139], [4.758, 7.742, 8.159], [3.522, 2.318, 15.975], [5.941, 1.514, 17.438], [7.663, 8.808, 10.77], [4.683, 8.616, 16.864], [0.358, 5.767, 5.76], [10.447, 3.279, 9.535], [0.968, 9.129, 9.946], [5.62, 6.753, 7.222], [9.351, 6.058, 8.286], [1.942, 5.682, 10.042], [8.748, 5.114, 9.429], [4.083, 9.208, 5.745], [4.42, 4.948, 9.814], [1.367, 5.788, 11.567], [9.804, 0.37, 6.979], [9.709, 7.384, 9.158], [4.896, 7.964, 5.02], [0.142, 5.61, 7.381], [4.504, 1.344, 7.744], [0.569, 9.905, 12.33], [3.264, 3.323, 11.584], [0.369, 1.413, 7.683], [4.37, 0.25, 5.321], [4.71, 3.744, 10.873], [9.456, 5.36, 5.025], [0.741, 7.33, 11.827], [3.315, 7.041, 8.326], [1.363, 8.79, 11.464], [6.173, 9.254, 10.405], [8.207, 6.273, 7.172], [3.06, 4.377, 6.079], [7.349, 2.369, 6.768], [7.989, 5.514, 19.483], [9.888, 5.253, 23.924], [6.391, 8.06, 23.979], [8.323, 1.896, 19.479], [1.141, 9.211, 23.548], [9.89, 0.003, 23.925], [8.139, 3.961, 23.553], [8.294, 7.475, 18.872], [1.14, 7.741, 22.157], [1.138, 5.217, 21.966], [2.888, 5.254, 23.919], [0.233, 8.948, 19.836], [2.994, 9.844, 18.983], [2.89, 1.378, 22.449], [2.736, 1.525, 20.343], [8.142, 9.21, 23.552], [6.386, 2.811, 23.98], [6.389, 1.374, 22.454], [1.139, 3.961, 23.547], [8.137, 2.49, 22.166], [2.032, 7.491, 17.753], [2.89, 6.628, 22.449], [0.079, 7.556, 18.515], [4.648, 10.467, 21.967], [6.585, 1.278, 20.324], [2.89, 8.064, 23.975], [4.645, 5.218, 21.968], [4.64, 3.961, 23.55], [0.656, 0.579, 17.884], [9.139, 3.787, 19.784], [6.892, 3.074, 16.415], [8.14, 7.74, 22.163], [10.114, 8.648, 16.942], [6.457, 4.618, 14.93], [8.139, 5.214, 21.969], [7.569, 8.998, 20.022], [3.926, 8.118, 18.783], [7.645, 4.046, 13.293], [4.642, 7.742, 22.161], [9.887, 1.375, 22.452], [7.306, 4.727, 17.742], [3.228, 6.871, 20.332], [10.032, 1.351, 20.35], [6.318, 6.169, 20.317], [8.139, 10.465, 21.97], [8.263, 0.077, 14.169], [6.389, 5.251, 23.926], [8.642, 8.723, 13.582], [2.579, 2.857, 14.744], [10.422, 5.047, 11.463], [1.138, 10.467, 21.965], [1.249, 0.167, 19.718], [9.893, 8.063, 23.975], [9.382, 0.034, 17.089], [4.643, 9.211, 23.55], [1.137, 2.49, 22.158], [0.539, 4.567, 20.037], [7.661, 10.006, 16.043], [4.43, 6.092, 18.126], [7.959, 2.469, 14.814], [6.391, 6.625, 22.453], [4.64, 2.492, 22.16], [9.889, 6.626, 22.451], [6.39, 0.001, 23.928], [2.891, 0.004, 23.918], [10.066, 0.606, 15.261], [2.888, 2.814, 23.973], [2.463, 4.409, 19.503], [4.392, 5.132, 19.881], [0.349, 5.494, 18.289], [9.89, 2.813, 23.977], [9.921, 6.268, 20.37], [8.347, 3.463, 11.425], [3.74, 5.668, 15.443], [5.392, 10.338, 15.718], [8.726, 7.425, 12.013], [0.012, 2.849, 14.813], [0.72, 4.062, 16.224], [4.041, 4.428, 13.89], [5.275, 3.426, 19.458], [5.356, 9.474, 11.777], [5.746, 8.894, 19.515], [9.514, 4.361, 13.89], [6.079, 6.541, 16.393], [4.582, 1.484, 19.161], [9.167, 1.203, 12.741], [2.921, 8.728, 11.738], [3.838, 9.589, 14.076], [3.374, 3.178, 17.331], [8.339, 10.346, 18.884], [2.345, 5.172, 17.19], [3.386, 0.769, 16.368], [1.944, 9.402, 16.093], [8.535, 2.089, 17.49]]}, "structure_after_r2SCAN": {"cell_angstrom": [10.5, 10.5, 29.0], "elements": "Si Si Si O O O O O Si O O O O O O O O O Si O Si O O O Si O O O O O Si O Si O O Si Si O Si Si Si O O O Si O O O Si O O Si O Si Si O O O O O O O O Si O O O Si Si O Si Si Hf O O Hf Hf O Hf O O O O O O Hf O Hf O Hf Hf O O Hf Hf O O O O Hf O O Hf O O O O Hf Hf Hf O Hf O O O O O Hf O O O O O Hf O Hf Hf O Hf O O O Hf O Hf O O O O O Hf O O O O O Ce Ce Ce O Ce O O O O Sr Ce O O O O O Ce O Sr O", "tags": "1010001100100101101101001010101101011000111101100110110100011001010110001221222122211212222212121222111211211122111121211121212211112222212111211111111111111111111111", "positions_angstrom": [[3.733, 9.711, 12.48], [5.356, 6.507, 5.639], [5.558, 1.565, 8.959], [4.18, 5.397, 5.478], [1.628, 4.806, 5.407], [1.114, 8.47, 7.574], [4.985, 2.494, 10.135], [5.322, 4.23, 12.216], [8.049, 5.33, 5.851], [6.78, 2.412, 8.304], [10.084, 0.726, 10.263], [6.089, 2.103, 5.787], [2.906, 4.525, 7.703], [5.986, 0.166, 9.614], [0.042, 10.028, 5.775], [4.463, 3.068, 15.343], [6.928, 6.493, 12.671], [6.75, 5.894, 5.046], [2.996, 5.568, 8.945], [5.764, 0.864, 13.844], [1.043, 8.726, 5.981], [5.505, 8.075, 9.526], [2.514, 9.02, 5.422], [9.442, 9.755, 8.107], [0.354, 1.775, 9.276], [4.476, 9.098, 7.326], [3.258, 0.631, 11.819], [7.927, 3.803, 6.36], [0.934, 1.754, 12.291], [8.487, 1.21, 6.556], [9.258, 4.106, 10.568], [1.883, 1.859, 9.838], [0.017, 8.71, 8.731], [2.27, 5.659, 12.538], [3.513, 2.834, 5.766], [2.319, 1.855, 11.412], [10.19, 0.743, 11.874], [0.571, 7.324, 5.321], [4.574, 1.642, 6.139], [4.758, 7.742, 8.159], [2.935, 2.76, 15.904], [5.31, 2.025, 17.434], [7.584, 8.968, 10.899], [4.069, 9.097, 16.931], [0.358, 5.767, 5.76], [10.002, 3.103, 9.532], [0.97, 9.096, 9.965], [5.62, 6.753, 7.222], [9.351, 6.058, 8.286], [1.676, 5.724, 9.88], [8.751, 5.189, 9.485], [4.083, 9.208, 5.745], [4.166, 5.009, 9.933], [1.152, 5.756, 11.422], [9.804, 0.37, 6.979], [9.684, 7.407, 9.102], [4.896, 7.964, 5.02], [0.142, 5.61, 7.381], [4.504, 1.344, 7.744], [0.134, 9.711, 12.344], [3.077, 3.259, 11.68], [0.369, 1.413, 7.683], [4.37, 0.25, 5.321], [4.468, 3.772, 10.932], [9.456, 5.36, 5.025], [0.392, 7.219, 11.721], [3.315, 7.041, 8.326], [1.093, 8.679, 11.501], [6.072, 9.284, 10.459], [8.207, 6.273, 7.172], [3.06, 4.377, 6.079], [7.349, 2.369, 6.768], [7.291, 5.956, 19.477], [9.168, 5.699, 23.9], [5.672, 8.506, 23.956], [7.613, 2.34, 19.462], [0.422, 9.657, 23.524], [9.17, 0.448, 23.901], [7.419, 4.406, 23.529], [7.605, 7.912, 18.837], [0.42, 8.187, 22.134], [0.418, 5.662, 21.942], [2.169, 5.699, 23.896], [-0.473, 9.366, 19.784], [2.274, 10.258, 18.904], [2.17, 1.823, 22.426], [2.037, 1.941, 20.313], [7.422, 9.656, 23.529], [5.667, 3.256, 23.956], [5.669, 1.82, 22.431], [0.419, 4.407, 23.524], [7.418, 2.935, 22.142], [1.345, 7.881, 17.724], [2.171, 7.073, 22.426], [-0.63, 7.98, 18.462], [3.928, 10.912, 21.943], [5.878, 1.738, 20.3], [2.171, 8.509, 23.951], [3.925, 5.663, 21.944], [3.92, 4.406, 23.526], [0.039, 1.071, 17.888], [8.441, 4.228, 19.764], [6.357, 3.526, 16.391], [7.421, 8.186, 22.14], [9.462, 9.154, 16.925], [5.925, 5.091, 14.901], [7.419, 5.659, 21.946], [6.932, 9.464, 19.997], [3.286, 8.571, 18.807], [7.173, 4.56, 13.247], [3.922, 8.187, 22.138], [9.168, 1.82, 22.429], [6.628, 5.147, 17.715], [2.521, 7.318, 20.31], [9.323, 1.782, 20.321], [5.612, 6.598, 20.286], [7.419, 10.91, 21.946], [7.697, 0.743, 14.113], [5.669, 5.697, 23.903], [8.092, 9.265, 13.801], [2.063, 3.347, 14.646], [10.48, 4.658, 11.526], [0.418, 10.912, 21.942], [0.55, 0.591, 19.729], [9.173, 8.508, 23.952], [8.781, 0.578, 17.048], [3.924, 9.657, 23.527], [0.418, 2.936, 22.135], [-0.157, 5.008, 19.999], [7.067, 10.626, 15.977], [3.744, 6.547, 18.126], [7.486, 2.974, 14.675], [5.671, 7.07, 22.43], [3.92, 2.937, 22.137], [9.169, 7.071, 22.428], [5.67, 0.447, 23.905], [2.171, 0.449, 23.895], [9.489, 1.253, 15.261], [2.168, 3.259, 23.95], [1.774, 4.855, 19.446], [3.696, 5.583, 19.883], [-0.34, 5.899, 18.228], [9.17, 3.258, 23.953], [9.222, 6.702, 20.328], [8.064, 3.746, 11.55], [3.165, 6.04, 15.464], [4.84, 10.756, 15.649], [8.431, 7.806, 12.478], [-0.408, 3.415, 14.525], [0.131, 4.496, 16.068], [3.724, 4.816, 13.905], [4.588, 3.893, 19.455], [5.137, 9.322, 11.788], [5.087, 9.335, 19.571], [9.009, 5.108, 13.84], [5.371, 6.985, 16.408], [3.9, 1.959, 19.132], [8.899, 1.293, 12.579], [2.612, 8.626, 11.94], [3.662, 9.628, 14.073], [2.686, 3.526, 17.296], [7.661, 10.812, 18.823], [1.706, 5.608, 17.172], [2.791, 1.183, 16.106], [1.326, 9.864, 16.258], [7.9, 2.569, 17.474]]}, "run_times": ["melt and quench of 2 cells with the learned potential PET-MAD, 64 runs (166 atoms): 2,033 to 5,588 s each on 4 vCPUs (AMD EPYC, Intel Xeon).", "r²SCAN relaxation, 128 runs (166 atoms): 487 to 14,001 s each on 16 vCPUs (AMD EPYC, Intel Xeon).", "HSE06 single point, 4 runs (166 atoms): 531 to 1,068 s each on 16 vCPUs (AMD EPYC, Intel Xeon)."]}